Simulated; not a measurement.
{"formula": "CaRh4Bi12", "space_group": "Im-3", "property": "electric field gradients and quadrupole couplings", "method": {"name": "r²SCAN+rVV10", "program": "dft", "known_error": "In our tests on 74 crystals, 83 quadrupole couplings of various elements lay typically 10% from the measured ones, and within 25% four times in five, though small ones can be far off."}, "notes": ["The gradients are for atoms at rest. Vzz is the tensor's principal value of largest size. A coupling is the size of eQVzz/h, for the isotope's tabulated quadrupole moment Q (Stone, IAEA, INDC(NDS)-0833, 2021, and for Bi arXiv:2503.19488). The gradients are calculated with harder PAW data than usual, which can change the gradients at elements other than Bi by about a tenth.", "Spin–orbit coupling is left out, which can move the gradients at and beside Bi. In our tests it moved some heavy elements' by next to nothing, and Bi's in Bi₂Se₃ by over half."], "caution": "Some of these results are doubtful; see the notes after them.", "values": {"sites": {"Ca": {"Vzz_1e21_V_per_m2": 0.0}, "Rh": {"Vzz_1e21_V_per_m2": null}, "Bi": {"Vzz_1e21_V_per_m2": -31.5, "asymmetry": 0.24, "Vzz_axis": "along ⟨100⟩", "isotope": "209Bi", "quadrupole_coupling_size_MHz": 321, "highest_NQR_line_MHz": 53.3}}}, "structure": {"cell": {"a": 9.72}, "sites": [["Ca", "2a", 0, 0, 0], ["Rh", "8c", 0.25, 0.25, 0.25], ["Bi", "24g", 0, 0.1585, 0.3346]], "relaxed_in": "r²SCAN+rVV10", "starting_structure": "a calculated one from the Alexandria database"}, "ground_state": {"method": "r²SCAN+rVV10", "program": "dft", "energy_above_hull_meV_per_atom": 12, "magnetic_order": "none"}, "notes_on_the_results": {"notes": ["In 10²¹ V/m², Vzz comes out as −0.23 (asymmetry 0.00) at Rh. That isn't given as a value, since it changes much with the k-points.", "By Löwdin's projections, Bi's p orbital along the axis of Vzz holds 1.12 electrons, and the two across it 1.03 each on average. These counts move charge from anions to cations, so they compare only between sites with like neighbours, and to about 0.03 electron. In our tests an imbalance of under 0.2 electron followed the gradient poorly."]}, "run_times": {"this_property": ["r²SCAN+rVV10 single point with electric field gradients, 2 runs (17 atoms, 800 eV cutoff): 23 s (6×6×6 k-mesh) and 35 s (8×8×8 k-mesh) on 16 vCPUs (AMD EPYC).", "r²SCAN+rVV10 single point (17 atoms, 6×6×6 k-mesh): 14 s on 16 vCPUs (AMD EPYC).", "Together these used 19 vCPU-minutes."]}}